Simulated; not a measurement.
{"formula": "K3EuGe2O7", "space_group": "P6_3/mmc", "property": "magnetic ordering temperature, exchange couplings and magnons", "method": {"name": "r²SCAN+U (U = 5.4 eV on Eu) linear response, with a classical Monte Carlo", "program": "The DFT code and UppASD 6.0.2", "known_error": "Our tests had too few crystals with such spins to give its error."}, "notes": ["These values belong to the calculated collinear order, which may well not be the real one, and another order would have others.", "The spins are turned slightly, with all the electrons free to relax, and the energy is mapped on E = −Σ J e·e over pairs of unit vectors, so a positive J favours parallel spins.", "The response is on a k-mesh of 50 points, with 272 empty bands and a smearing of 0.05 eV.", "The remaining notes are on the crystal's structure and ground state.", "r²SCAN puts Eu's filled 4f levels too high, which narrows the gap of a compound of divalent Eu or closes it, and its volume can be 5% too small. It also binds trivalent Eu too weakly, by about 0.6 eV for each Eu atom beyond its usual error, in our test against measurement.", "Beside the open 4f shell of trivalent Ce, Eu or Yb, the gap in r²SCAN usually opens at the 4f levels, and was 4 to 8 times too narrow in our tests on five oxides.", "r²SCAN can choose the wrong magnetic order, or give one to a crystal that really has none."], "caution": "Some of these results are doubtful; see the notes after them.", "values": {"curie_temperature_K": null}, "structure": {"cell": {"a": 5.996, "c": 14.838}, "sites": [["K", "2b", 0, 0, 0.25], ["K", "4f", "1/3", "2/3", 0.5837], ["Eu", "2a", 0, 0, 0], ["Ge", "4f", "1/3", "2/3", 0.1311], ["O", "2c", "1/3", "2/3", 0.25], ["O", "12k", 0.1742, 0.3484, 0.0948]], "relaxed_in": "r²SCAN", "starting_structure": "a guess, made by putting other elements into another crystal's structure, and relaxing or resizing it with learned potentials"}, "ground_state": {"method": "r²SCAN", "program": "dft", "energy_above_hull_meV_per_atom": 0, "magnetic_order": "ferromagnetic", "kind_of_order_is_decided_in_this_method": false}, "notes_on_the_results": {"notes": ["In this calculation it is an insulator. Its spins are Eu 5.99 μB, with what they induce around them.", "No coupling reaches 0.01 meV, so its spins are as good as free, and there are no values.", "In our tests this response put near neighbours' couplings up to about 4 meV too far in favour of the order that it started from. With couplings as weak as these, that can decide whether the order is stable, and raise its temperature and its magnons' energies and speeds.", "The remaining notes are on the crystal's structure and ground state.", "Its Eu has a moment of about 6 μB, which marks it as trivalent, or nearly so. The real trivalent ion has no moment in its ground state, since its orbital moment, which is left out here, cancels its spin. r²SCAN also puts its one empty majority-spin 4f level at or just above the Fermi level, which closes any real gap or makes it far too narrow.", "The magnetic order is undecided, since the lowest states are too close to rank with confidence.", "The gap depends on the order: in r²SCAN and on the same k-points, another state, with opposed spins and no net moment, has a gap that is 0.08 eV wider."]}, "run_times": {"this_property": ["r²SCAN+U single point (26 atoms, 50 k-points, spin-polarised, light settings): 30 s on 4 vCPUs (Intel Xeon).", "r²SCAN+U single point with exchange couplings (26 atoms, 50 k-points, spin-polarised): 5.0 min on 16 vCPUs (Intel Xeon).", "Together these used 82 vCPU-minutes."]}}